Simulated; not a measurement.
{"formula": "TaVCoPt", "space_group": "Pmmm", "property": "electric field gradients and quadrupole couplings", "method": {"name": "r²SCAN", "program": "dft", "known_error": "These runs use the DFT code's usual PAW data, as the ground state did."}, "notes": ["The gradients are for atoms at rest. Vzz is the tensor's principal value of largest size. A coupling is the size of eQVzz/h, for the isotope's tabulated quadrupole moment Q (Stone, IAEA, INDC(NDS)-0833, 2021).", "Spin–orbit coupling is left out, which can move the gradients at and beside Ta and Pt. In our tests it moved some heavy elements' by next to nothing, and Bi's in Bi₂Se₃ by over half.", "We haven't compared a gradient at Pt with measurement, so the known error doesn't cover it.", "The gradients are those of the magnetic state, whose order, uneven filling of the orbitals or slight distortion can give a site a gradient or an asymmetry that the structure's symmetry forbids. Where it makes a site's atoms differ, the largest is given. An NQR line leaves out the hyperfine field of that order, which would split it.", "The remaining notes are on the crystal's structure and ground state.", "r²SCAN puts the magnetic metals Cr, Fe and Co too low in energy beside many of their compounds, so one that has been made can seem unstable, most of all where that element is among its competing phases.", "r²SCAN can give a metal moments that are too large, or that the real one lacks, and can choose the wrong order."], "caution": "Some of these results are doubtful; see the notes after them.", "structure": {"cell": {"a": 3.801, "b": 3.82, "c": 3.908}, "sites": [["Ta", "1a", 0, 0, 0], ["V", "1d", 0.5, 0, 0.5], ["Co", "1f", 0.5, 0.5, 0], ["Pt", "1g", 0, 0.5, 0.5]], "relaxed_in": "r²SCAN", "starting_structure": "a calculated one from the Alexandria database"}, "values": {"sites": {"Ta": {"Vzz_1e21_V_per_m2": 4.23, "asymmetry": 0.24, "isotope": "181Ta", "quadrupole_coupling_size_MHz": 324, "highest_NQR_line_MHz": 69.1}, "V": {"Vzz_1e21_V_per_m2": -1.88, "asymmetry": 0.15, "isotope": "51V", "quadrupole_coupling_size_MHz": 2.36, "highest_NQR_line_MHz": 0.505}, "Co": {"Vzz_1e21_V_per_m2": 1.1, "asymmetry": 0.92, "isotope": "59Co", "quadrupole_coupling_size_MHz": 11.2, "highest_NQR_line_MHz": 2.18}, "Pt": {"Vzz_1e21_V_per_m2": -10.9, "asymmetry": 0.21, "Vzz_axis": "along b"}}}, "ground_state": {"method": "r²SCAN", "program": "dft", "energy_above_hull_meV_per_atom": 67, "magnetic_order": "antiferromagnetic"}, "notes_on_the_results": {"notes": ["By Löwdin's projections in the DFT code, Pt's d orbitals hold 8.83 electrons, and dxy + dx²−y² − (dxz + dyz)/2 − dz² is +0.05, with z along the axis of Vzz. These counts move charge from anions to cations, so they compare only between sites with like neighbours, and to about 0.03 electron. A positive imbalance makes Vzz more positive, but uneven p orbitals, which aren't counted, often outweigh it.", "The gradient at Pt is what is left of large parts that cancel.", "At Ta, V and Co, a coarser mesh of k-points may change the gradient by up to a quarter, or by 0.04 × 10²¹ V/m² where it is small.", "Where the asymmetry is near 1, Vzz's sign and axis say little.", "The remaining notes are on the crystal's structure and ground state.", "In its magnetic order, a distortion shifts atoms by up to 0.04 Å, which is averaged out in the structure that is given."]}, "run_times": {"this_property": ["r²SCAN single point with electric field gradients (16 atoms, 792 k-points, spin-polarised): 3.6 min on 16 vCPUs (Intel Xeon).", "r²SCAN single point with electric field gradients on a coarser k-mesh as a check (16 atoms, 400 k-points, spin-polarised): 2.3 min on 16 vCPUs (Intel Xeon).", "r²SCAN single point (16 atoms, 1,008 k-points, spin-polarised): 2.0 min on 16 vCPUs (AMD EPYC).", "Together these used 2.1 vCPU-hours."]}}